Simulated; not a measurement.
{"formula": "Li2HgPuCl8", "space_group": "P2/m", "property": "band gap", "method": {"name": "HSE06, without phonons or spin–orbit coupling", "program": "dft", "known_error": "We have no test on such magnets, and in our tests on four magnetic dioxides of actinides HSE06 missed the measured gap by 0.3 eV on average."}, "notes": ["The least direct gap is taken within one spin.", "HSE06's band edges were sought on its k-mesh, at points where the ground state's bands lie at or near their edges, and where its own levels pointed to a narrower gap. So a place that symmetry doesn't fix is usually taken from those bands, and is only rough.", "Spin–orbit coupling, which is left out, splits a partly filled f shell, and may change this gap markedly.", "Coordinates of k are in the reciprocal axes of the conventional cell.", "The remaining notes are on the crystal's structure and ground state.", "A partly filled 5f shell has several states in r²SCAN, and a calculation can end in one that is up to 0.1 eV per atom above the lowest, with another gap and another ranking of the magnetic orders.", "r²SCAN puts the filled 5f levels of plutonium too high and the empty ones too low, so the real gap may be much wider than r²SCAN's, as it was by 1.5 to 2 eV in our tests of three dioxides.", "r²SCAN+rVV10 can choose the wrong magnetic order, or give one to a crystal that really has none."], "caution": "The crystal's structure or ground state is in some doubt; see the notes after the results.", "structure": {"cell": {"a": 5.97, "b": 8.021, "c": 6.087, "beta": 93.73}, "sites": [["Li", "2i", 0, 0.2422, 0], ["Hg", "1g", 0.5, 0, 0.5], ["Pu", "1h", 0.5, 0.5, 0.5], ["Cl", "2m", 0.2315, 0, 0.1794], ["Cl", "2n", 0.2197, 0.5, 0.163], ["Cl", "4o", 0.2568, 0.2714, 0.6778]], "relaxed_in": "r²SCAN+rVV10", "starting_structure": "a calculated one from the Alexandria database"}, "values": {"band_gap_eV": 2.23, "gap_type": "indirect", "valence_top_at": "near k = (0.37, 0.5, 0.27)", "conduction_bottom_at": "zone-boundary point k = (0.5, 0, 0)", "least_direct_gap_eV": 2.26, "least_direct_gap_at": "near k = (0.41, 0.5, 0.19)", "band_gap_with_spin_orbit_eV": null}, "ground_state": {"method": "r²SCAN+rVV10", "program": "dft", "energy_above_hull_meV_per_atom": 40, "band_gap_eV": 1.07, "band_gap_with_spin_orbit_eV": 1.21, "magnetic_order": "ferromagnetic", "kind_of_order_is_decided_in_this_method": false}, "notes_on_the_results": {"notes": ["Both edges belong to the majority spin.", "HSE06 with spin–orbit coupling isn't set up here for magnets. The change that the coupling makes in r²SCAN+rVV10 would leave a gap of 2.37 eV, but what it does to this partly filled shell there needn't hold in HSE06.", "The remaining notes are on the crystal's structure and ground state.", "The ground state's moments on plutonium are the spins alone, without the orbital moments that spin–orbit coupling brings. The real moments on plutonium, and their order, may be quite different, or they may vanish.", "The magnetic order is undecided, since the lowest states are too close to rank with confidence."]}, "run_times": {"this_property": ["HSE06 single point with band energies, 2 runs (12 atoms, 36 k-points, bands at 8 k-points, spin-polarised): 4.5 to 15 min each on 16 vCPUs.", "PBEsol+U single point, 2 runs (12 atoms, 8 k-points, spin-polarised): 15 to 25 s each on 4 vCPUs (Intel Xeon).", "PBEsol+U search for the lowest filling of the orbitals (12 atoms, 8 k-points, spin-polarised, light settings): 3.1 min on 4 vCPUs (Intel Xeon).", "Together these used 5.5 vCPU-hours."]}}